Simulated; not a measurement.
{"material": "amorphous SiO₂/largely crystalline HfO₂ with an oxide layer of 50% Hg and 50% Sc", "family": "dipole layers between amorphous silica and largely crystalline hafnia", "design": {"dopant": "Sc", "codopant": "Hg", "share": 50}, "added_cations_1e14_per_cm2": {"Hg": 3.63, "Sc": 3.63}, "method": "Learned potentials made this structure. NEP89 quenched the two films, and PET-MAD relaxed them, and then, with every mass set to 25 u, melted the middle of the stack at 5000 K, held it at 3200 K for 4.5 ps, cooled it to 1400 K in 9 ps and then to 100 K, and relaxed it. r²SCAN at 500 eV (PAW, Γ point, dipole correction) then relaxed it for up to 12 steps, towards 0.12 eV/Å. Atoms tagged 0 stayed where the potentials put them, and those tagged 2 moved as one body. The undoped stacks' and crystalline oxides' values were calculated beforehand in the DFT code, with the same PAW files. A threshold shift is the vacuum step of a blank, which is the same stack with a layer of HfO₂, less this stack's.", "check_against_measurements": "This method missed its check: for six elements, differences between mean shifts were 0.32 V off, where 0.25 was allowed and predicting no change gives 0.44. That supports a large change's direction, and not its size. The other quantities are unchecked. No measured shift was compared for Hg. Measured with Sc alone, in other stacks: −0.05 V for a whole film of its oxide, with fixed charge taken out (Adachi et al., ECS Transactions 11(4), 157, 2007).", "limits": "There is no silicon channel, gate metal or fixed charge, and the layer was put at the interface by hand. The potentials have no explicit long-range electrostatics. PET-MAD's energies favour large dipoles more than r²SCAN's do, so it probably exaggerates differences between layers. The slab's free faces can set its gap. The melt's height is fixed by an assumed volume for each oxide, which the added thickness mostly repeats.", "note": "This is one small glass. Its step scatters from glass to glass by 0.6 to 1.2 V, depending on the layer, so only the mean of many is a prediction. A state's shares are as the DFT code divides it among the atoms, and another division would give other shares.", "zero_of_the_shifts": "The blank only adds HfO₂ to HfO₂, which should shift nothing, yet its vacuum step lies 0.26 ± 0.05 V from that of the stack with no layer, for an unknown cause. So the zero of these shifts is unsure by about that much, and those from the blank were mostly more negative than the measured ones.", "r2SCAN": {"vacuum_step_hafnia_less_silica_eV": -1.366, "slab_gap_eV": 2.538, "highest_filled_state_shares": {"Si": 0.01, "O": 0.93, "Hf": 0.03, "Hg": 0.02, "Sc": 0.02}, "lowest_empty_state_shares": {"Si": 0.01, "O": 0.49, "Hf": 0.04, "Hg": 0.45, "Sc": 0.01}, "threshold_shift_V": -0.006, "largest_force_left_eV_per_angstrom": 0.089, "dopants": {"Hg": {"effective_coordination_number": 2.25, "oxygen_bond_angstrom": 2.065, "share_of_its_oxygens_on_Si": 0.29, "share_of_its_oxygens_on_Hf": 0.43}, "Sc": {"effective_coordination_number": 5.12, "oxygen_bond_angstrom": 2.069, "share_of_its_oxygens_on_Si": 0.33, "share_of_its_oxygens_on_Hf": 0.61}}, "Si_O_Si_bridges": 44, "oxygens_on_one_Si": 8, "O_O_bonds": 0}, "structure_from_the_learned_potentials": {"cell_angstrom": [10.5, 10.5, 29.0], "elements": "Si Si Si O Si O Si O O O O Si Si Si Si O O Si O Si Si O O Si O Si O O Si O O Si O Si O Si Si O Si Si Si O O O O O O O O Si O O O O Si O O O O O O O O O O O O O O O O O O Hf Hf O O O O O O O O O Hf O O O O O O O O Hf O O O Hf O Hf O O Hf O Hf Hf Hf O O O Hf O O Hf Hf O O Hf O O Hf Hf O O O Hf Hf O O Hf Hf O Hf O O O O Hf Hf O O Hf O O O Hg O Sc O O Sc O O Sc O Sc Hg Hg O O Hg O", "tags": "101111000111011101011101101001101000010001110000010101001001000001010111211112112111222122212111221211221122222222112222112121111211212112121221111111111111111111", "positions_angstrom": [[2.974, 7.241, 11.259], [4.583, 10.281, 6.229], [5.64, 6.178, 11.179], [0.734, 0.302, 11.028], [9.493, 8.845, 13.393], [5.354, 4.642, 10.741], [7.96, 3.932, 8.615], [3.571, 0.845, 5.471], [2.392, 4.998, 7.733], [1.956, 6.153, 11.939], [5.982, 6.918, 9.779], [8.115, 6.132, 13.187], [2.43, 1.911, 5.988], [2.297, 10.468, 11.26], [4.533, 3.255, 10.522], [3.062, 0.631, 9.987], [4.439, 0.126, 7.832], [1.793, 4.506, 11.784], [9.932, 1.533, 7.488], [9.336, 4.752, 11.045], [9.782, 10.17, 10.817], [4.429, 6.984, 11.925], [4.771, 2.489, 9.01], [1.307, 8.496, 15.154], [2.962, 3.738, 10.921], [3.667, 1.329, 8.634], [3.171, 6.663, 9.755], [2.744, 3.464, 5.56], [8.448, 7.494, 6.786], [9.198, 7.352, 12.886], [2.619, 0.758, 12.678], [3.612, 7.319, 6.516], [2.045, 7.11, 14.849], [7.721, 10.218, 6.048], [0.664, 5.128, 5.868], [2.115, 6.365, 8.565], [6.062, 6.389, 8.255], [8.367, 3.784, 10.182], [2.249, 4.91, 6.108], [8.604, 1.15, 8.341], [9.87, 1.815, 5.884], [1.698, 3.998, 13.338], [10.019, 8.657, 10.327], [9.013, 6.212, 10.356], [9.361, 3.34, 5.546], [0.924, 1.578, 5.419], [7.606, 2.42, 8.156], [9.434, 7.773, 8.064], [8.337, 8.736, 5.746], [9.872, 7.283, 9.515], [4.711, 6.505, 7.395], [5.033, 2.117, 11.494], [7.852, 10.403, 7.66], [9.08, 9.99, 12.297], [9.651, 4.77, 6.29], [9.295, 4.494, 7.863], [0.711, 6.445, 9.281], [6.132, 10.405, 5.702], [3.072, 6.178, 5.46], [8.887, 4.815, 12.604], [4.128, 8.732, 5.93], [7.008, 7.414, 7.48], [8.808, 6.131, 5.956], [6.715, 4.896, 8.244], [2.352, 7.602, 7.526], [0.17, 8.33, 16.306], [8.712, 0.802, 5.304], [2.561, 8.828, 11.34], [2.51, 1.845, 7.615], [8.945, 0.658, 9.856], [6.816, 6.344, 12.254], [0.373, 4.242, 11.023], [8.657, 1.686, 23.622], [3.422, 7.011, 19.452], [8.501, 10.373, 19.506], [7.232, 5.126, 19.459], [4.625, 7.136, 18.002], [8.627, 3.437, 21.668], [4.588, 0.017, 17.888], [2.241, 1.303, 18.819], [0.973, 8.672, 23.696], [4.603, 8.72, 20.047], [10.389, 5.597, 15.919], [1.413, 3.638, 19.125], [4.782, 5.174, 22.152], [8.661, 8.679, 23.632], [8.624, 10.426, 21.676], [8.637, 9.015, 14.781], [5.902, 3.428, 21.856], [3.412, 1.679, 23.634], [8.63, 6.936, 21.666], [4.58, 1.656, 20.037], [0.657, 6.931, 21.867], [3.326, 3.335, 19.484], [7.362, 1.845, 19.634], [9.81, 5.167, 20.015], [3.413, 8.67, 23.622], [7.371, 6.928, 23.248], [1.717, 6.583, 18.434], [10.037, 5.183, 22.153], [5.036, 10.464, 13.979], [3.64, 1.827, 15.35], [7.366, 3.432, 23.248], [3.378, 6.908, 21.674], [8.234, 6.869, 19.486], [3.433, 10.384, 19.586], [10.037, 8.678, 22.165], [3.372, 10.431, 21.677], [3.373, 3.419, 21.668], [3.411, 5.166, 23.628], [10.038, 1.68, 22.16], [0.97, 1.68, 23.69], [0.968, 5.18, 23.686], [7.369, 10.43, 23.256], [1.674, 5.129, 15.034], [0.026, 1.668, 15.944], [0.65, 3.43, 21.87], [2.122, 10.426, 23.266], [6.222, 8.676, 23.68], [0.651, 10.427, 21.882], [8.448, 3.62, 19.645], [4.766, 3.391, 15.79], [6.216, 5.179, 23.677], [2.161, 8.9, 19.273], [8.658, 5.187, 23.619], [0.445, 5.048, 17.93], [5.936, 1.557, 18.298], [0.554, 9.058, 13.792], [7.211, 10.478, 17.917], [2.121, 6.922, 23.259], [0.474, 8.435, 18.346], [4.564, 3.123, 17.899], [4.781, 1.68, 22.158], [9.722, 6.794, 18.092], [6.219, 1.685, 23.681], [9.893, 1.7, 19.982], [7.314, 8.68, 19.762], [4.789, 8.674, 22.156], [0.433, 1.836, 18.22], [5.896, 10.429, 21.872], [9.818, 8.626, 19.998], [2.121, 3.426, 23.257], [5.903, 6.924, 21.857], [4.071, 5.134, 19.973], [1.75, 4.058, 16.668], [6.827, 9.739, 14.325], [7.755, 6.146, 14.737], [4.094, 10.34, 15.819], [10.137, 10.399, 18.175], [6.597, 2.44, 16.56], [6.003, 8.634, 18.094], [5.4, 8.763, 16.024], [5.588, 3.146, 14.094], [8.851, 7.076, 16.139], [9.536, 3.425, 17.922], [4.496, 1.733, 13.277], [1.242, 1.26, 14.276], [8.505, 2.018, 15.946], [3.808, 5.103, 15.298], [7.439, 7.345, 17.541], [4.709, 6.913, 15.563], [2.315, 9.634, 15.667]]}, "structure_after_r2SCAN": {"cell_angstrom": [10.5, 10.5, 29.0], "elements": "Si Si Si O Si O Si O O O O Si Si Si Si O O Si O Si Si O O Si O Si O O Si O O Si O Si O Si Si O Si Si Si O O O O O O O O Si O O O O Si O O O O O O O O O O O O O O O O O O Hf Hf O O O O O O O O O Hf O O O O O O O O Hf O O O Hf O Hf O O Hf O Hf Hf Hf O O O Hf O O Hf Hf O O Hf O O Hf Hf O O O Hf Hf O O Hf Hf O Hf O O O O Hf Hf O O Hf O O O Hg O Sc O O Sc O O Sc O Sc Hg Hg O O Hg O", "tags": "101111000111011101011101101001101000010001110000010101001001000001010111211112112111222122212111221211221122222222112222112121111211212112121221111111111111111111", "positions_angstrom": [[2.985, 7.214, 11.255], [4.583, 10.281, 6.229], [5.662, 6.177, 11.184], [0.777, 0.302, 11.037], [9.612, 8.793, 13.378], [5.367, 4.645, 10.753], [7.96, 3.932, 8.615], [3.571, 0.845, 5.471], [2.392, 4.998, 7.733], [1.976, 6.113, 11.937], [5.99, 6.918, 9.781], [8.153, 6.111, 13.164], [2.43, 1.911, 5.988], [2.337, 10.439, 11.251], [4.54, 3.265, 10.505], [3.085, 0.612, 9.979], [4.439, 0.126, 7.832], [1.81, 4.469, 11.734], [9.932, 1.533, 7.488], [9.347, 4.743, 11.02], [9.822, 10.176, 10.822], [4.439, 6.969, 11.923], [4.771, 2.489, 9.01], [1.47, 8.402, 15.095], [2.965, 3.74, 10.836], [3.667, 1.329, 8.634], [3.18, 6.64, 9.75], [2.744, 3.464, 5.56], [8.448, 7.494, 6.786], [9.239, 7.321, 12.859], [2.728, 0.692, 12.666], [3.612, 7.319, 6.516], [2.256, 7.042, 14.794], [7.721, 10.218, 6.048], [0.664, 5.128, 5.868], [2.115, 6.365, 8.565], [6.062, 6.389, 8.255], [8.368, 3.775, 10.176], [2.249, 4.91, 6.108], [8.604, 1.15, 8.341], [9.87, 1.815, 5.884], [1.769, 3.905, 13.265], [10.04, 8.663, 10.318], [9.018, 6.208, 10.342], [9.361, 3.34, 5.546], [0.924, 1.578, 5.419], [7.606, 2.42, 8.156], [9.434, 7.773, 8.064], [8.337, 8.736, 5.746], [9.877, 7.29, 9.514], [4.711, 6.505, 7.395], [5.043, 2.136, 11.481], [7.852, 10.403, 7.66], [9.178, 9.971, 12.325], [9.651, 4.77, 6.29], [9.295, 4.494, 7.863], [0.717, 6.454, 9.283], [6.132, 10.405, 5.702], [3.072, 6.178, 5.46], [8.896, 4.787, 12.575], [4.128, 8.732, 5.93], [7.008, 7.414, 7.48], [8.808, 6.131, 5.956], [6.715, 4.896, 8.244], [2.352, 7.602, 7.526], [0.357, 8.187, 16.259], [8.712, 0.802, 5.304], [2.576, 8.798, 11.313], [2.51, 1.845, 7.615], [8.972, 0.654, 9.856], [6.832, 6.355, 12.267], [0.382, 4.234, 10.982], [8.852, 1.508, 23.564], [3.618, 6.839, 19.385], [8.68, 10.198, 19.447], [7.438, 4.958, 19.403], [4.78, 6.963, 17.908], [8.821, 3.259, 21.61], [4.768, -0.142, 17.82], [2.43, 1.119, 18.774], [1.167, 8.494, 23.638], [4.806, 8.544, 19.976], [10.588, 5.469, 15.824], [1.614, 3.45, 19.013], [4.976, 4.997, 22.094], [8.855, 8.501, 23.574], [8.819, 10.248, 21.618], [8.812, 8.961, 14.798], [6.096, 3.25, 21.798], [3.606, 1.501, 23.576], [8.824, 6.759, 21.608], [4.784, 1.482, 19.977], [0.851, 6.753, 21.808], [3.518, 3.16, 19.426], [7.561, 1.683, 19.572], [10.012, 4.994, 19.964], [3.607, 8.492, 23.564], [7.565, 6.75, 23.19], [1.895, 6.42, 18.401], [10.232, 5.005, 22.095], [5.179, 10.277, 13.907], [3.81, 1.697, 15.284], [7.56, 3.254, 23.19], [3.572, 6.73, 21.616], [8.44, 6.698, 19.436], [3.633, 10.208, 19.526], [10.232, 8.5, 22.107], [3.566, 10.254, 21.619], [3.567, 3.241, 21.61], [3.605, 4.988, 23.57], [10.232, 1.502, 22.102], [1.165, 1.503, 23.632], [1.162, 5.002, 23.628], [7.563, 10.252, 23.198], [1.88, 5.066, 14.933], [0.219, 1.565, 15.932], [0.844, 3.252, 21.812], [2.316, 10.248, 23.208], [6.416, 8.498, 23.622], [0.845, 10.25, 21.824], [8.659, 3.458, 19.586], [4.928, 3.262, 15.749], [6.411, 5.001, 23.619], [2.362, 8.732, 19.196], [8.852, 5.009, 23.561], [0.662, 4.887, 17.829], [6.13, 1.393, 18.244], [0.689, 8.919, 13.735], [7.385, 10.308, 17.865], [2.315, 6.744, 23.201], [0.667, 8.252, 18.303], [4.739, 2.948, 17.84], [4.975, 1.502, 22.1], [9.916, 6.611, 18.026], [6.413, 1.507, 23.623], [10.085, 1.53, 19.933], [7.509, 8.512, 19.714], [4.983, 8.496, 22.097], [0.62, 1.647, 18.188], [6.091, 10.251, 21.814], [10.016, 8.435, 19.947], [2.316, 3.248, 23.199], [6.097, 6.746, 21.799], [4.256, 4.956, 19.904], [2.059, 4.037, 16.576], [6.986, 9.622, 14.32], [7.84, 6.089, 14.724], [4.26, 10.188, 15.765], [10.314, 10.216, 18.132], [6.782, 2.327, 16.538], [6.177, 8.457, 18.036], [5.557, 8.616, 15.98], [5.828, 2.925, 14.109], [9.037, 6.945, 16.094], [9.75, 3.266, 17.863], [4.682, 1.584, 13.26], [1.402, 1.172, 14.266], [8.692, 1.918, 15.941], [4.049, 4.974, 15.091], [7.632, 7.186, 17.502], [4.93, 6.775, 15.433], [2.443, 9.57, 15.611]]}, "run_times": ["melt and quench of 2 cells with the learned potential PET-MAD, 64 runs (162 atoms): 2,800 to 8,957 s each on 4 vCPUs (AMD EPYC, Intel Xeon).", "r²SCAN relaxation, 122 runs (162 atoms): 133 to 1,452 s each on 16 vCPUs (AMD EPYC, Intel Xeon).", "HSE06 single point, 2 runs (162 atoms): 422 to 810 s each on 16 vCPUs (AMD EPYC, Intel Xeon)."]}